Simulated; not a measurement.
{"formula": "Sc4O", "space_group": "Cmce", "property": "magnetic moments under pressure", "method": {"name": "r²SCAN, from cells of slightly less and more volume with the shape and atoms relaxed, at 0 K", "program": "dft", "known_error": "In our tests of r²SCAN on three strongly magnetic metals, the net moment's fall with pressure was within 12% of the measured one in two of them, but three times too small in YFe₂, and in 29 crystals whose d ln m/d ln V was 1 or more, another meta-GGA found no magnetic order in half, and typically differed by a factor of two in the rest."}, "notes": ["The remaining notes are on the crystal's structure and ground state.", "r²SCAN can give a metal moments that are too large, or that the real one lacks, and can choose the wrong order."], "caution": "The crystal's structure or ground state is in some doubt; see the notes after the results.", "structure": {"cell": {"a": 6.4, "b": 11.4, "c": 5.305}, "sites": [["Sc", "8e", 0.25, 0.0706, 0.25], ["Sc", "8f", 0, 0.1681, 0.7818], ["O", "4a", 0, 0, 0]], "relaxed_in": "r²SCAN", "starting_structure": "a calculated one from the Alexandria database"}, "values": {"log_moment_slope_with_log_volume": -0.41, "hydrostatic_bulk_modulus_GPa": 79.8}, "ground_state": {"method": "r²SCAN", "program": "dft", "energy_above_hull_meV_per_atom": 20, "magnetic_order": "ferromagnetic", "kind_of_order_is_decided_in_this_method": false}, "notes_on_the_results": {"notes": ["With 2% less and more volume (steps of 0.02 in ln V), and the shape and atoms relaxed, in the same magnetic order, the pressure changes by +1.66 and −1.54 GPa, which is a bulk modulus of 79.8 GPa. Each 1% of volume changes a by 0.31%, b by 0.36% and c by 0.33%.", "The integral of the spin density's size, which is 0.51 μB per atom, changes by +0.86% when squeezed and by −0.78% when stretched, so d ln m/d ln V is −0.41. The net moment changes by +0.025 and −0.023 μB per formula unit.", "The remaining notes are on the crystal's structure and ground state.", "The magnetic order is undecided, since the lowest states are too close to rank with confidence."]}, "run_times": {"this_property": ["r²SCAN relaxation in a fixed cell, 6 runs (10 atoms, 504 k-points, spin-polarised): from 26 s to 47 s (both of those: 3 steps) on 16 vCPUs (AMD EPYC), summing to 3.2 min."]}}